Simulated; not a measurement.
{"formula": "TlCa2AcTe4", "space_group": "P2/m", "property": "effective masses", "method": {"name": "r²SCAN+rVV10 without spin–orbit coupling or phonons, as the bare bands' conductivity masses, averaged over each edge's carriers at 300 K", "program": "The DFT code and BoltzTraP2 26.3.1", "known_error": "In our tests against HSE06 with spin–orbit coupling, r²SCAN's mean masses were 8% off for the electrons of 12 semiconductors and 13% off for the holes of nine, which were mostly too light."}, "notes": ["A carrier's mass is the harmonic mean over directions.", "The distance to the next band is the least at one k-point, among the states within 0.1 eV of the edge.", "Spin–orbit coupling on its heavy atoms can change the masses markedly.", "Coordinates of k are in the reciprocal axes of the conventional cell.", "The remaining notes are on the crystal's structure and ground state.", "Without spin–orbit coupling, a narrow gap in r²SCAN+rVV10 of a compound of Sb, Te, Hg or Tl can be too wide as well as too narrow."], "structure": {"cell": {"a": 8.031, "b": 4.644, "c": 8.013, "beta": 108.76}, "sites": [["Tl", "1a", 0, 0, 0], ["Ca", "1e", 0.5, 0.5, 0], ["Ca", "1g", 0.5, 0, 0.5], ["Ac", "1f", 0, 0.5, 0.5], ["Te", "2m", 0.2642, 0, 0.7508], ["Te", "2n", 0.2702, 0.5, 0.2633]], "relaxed_in": "r²SCAN+rVV10", "starting_structure": "a calculated one from the Alexandria database"}, "values": {"electron_mass_mₑ": 0.45, "electron_masses_by_direction_mₑ": {"along [101]": 0.3, "along b": 0.31, "along [10−1]": 6.1}, "electron_density_of_states_mass_mₑ": 0.76, "effective_density_of_conduction_states_at_300_K_per_cm3": 1.7e+19, "conduction_bottom_at": "Γ", "distance_to_the_next_conduction_band_eV": 1.67, "hole_mass_mₑ": 0.69, "hole_masses_by_direction_mₑ": {"at 3° from [101]": 0.37, "along b": 0.67, "at 3° from [10−1]": 7.3}, "hole_density_of_states_mass_mₑ": 1.4, "effective_density_of_valence_states_at_300_K_per_cm3": 3.9e+19, "valence_top_at": "zone-boundary point k = (0, 0, 0.5)", "distance_to_the_next_valence_band_eV": 0.71}, "ground_state": {"method": "r²SCAN+rVV10", "program": "dft", "energy_above_hull_meV_per_atom": 50, "magnetic_order": "none"}, "run_times": {"this_property": ["r²SCAN+rVV10 single point with band energies, 6 runs (8 atoms, 80 k-points): from 19 s (bands at 63 k-points) to 53 s (bands at 320 k-points) on 16 vCPUs (Intel Xeon), summing to 3.7 min.", "BoltzTraP2, band interpolation and Boltzmann transport (8 atoms, 2 bands, 648 irreducible k-points): 22 s on 4 vCPUs (AMD EPYC).", "Together these used 61 vCPU-minutes."]}}